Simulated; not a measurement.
{"formula": "CoMoTeO6", "space_group": "P2_12_12", "property": "Bader charges", "method": {"name": "r²SCAN+U+rVV10 (U = 2.3 eV on Co and 2.7 eV on Mo), with Bader's analysis of the density", "program": "our DFT code", "known_error": "In our tests on over 100 crystals, our DFT code's and VASP's mean charges of an element differed by 0.01 e in the median, and by about 0.3 e at most, in perchlorates, where our DFT code's match a calculation with all the electrons."}, "notes": ["Sites are numbered by element in the order of the structure's list, and are given only where an element's atoms differ by 0.05 e or more.", "A Bader charge is not an oxidation state: in a salt it's usually smaller, and in an alloy it also counts how the atoms share the space.", "Our own script averages the atoms' charges, and gives any maximum of the density on a bond between two like atoms of a non-metal or metalloid to those atoms.", "The values leave out spin–orbit coupling.", "The remaining notes are on the crystal's structure and ground state.", "In our tests on oxides, the gap in r²SCAN with a U missed measured ones by 0.5 eV on average, and was about as often too wide as too narrow.", "r²SCAN+U+rVV10 can choose the wrong magnetic order, or give one to a crystal that really has none."], "values": {"mean_charges_e": {"Co": 1.46, "Mo": 2.76, "Te": 2.47, "O": -1.12}, "charges_of_unlike_sites_e": {"O1": -0.91, "O2": -1.26, "O3": -1.18}, "mean_basin_volumes_Å3": {"Co": 9.5, "Mo": 10.0, "Te": 15.2, "O": 13.5}}, "structure": {"cell": {"a": 5.057, "b": 5.219, "c": 8.758}, "sites": [["Co", "2a", 0, 0, 0.0234], ["Mo", "2b", 0, 0.5, 0.6912], ["Te", "2b", 0, 0.5, 0.25], ["O", "4c", 0.1572, 0.711, 0.5722], ["O", "4c", 0.2195, 0.3183, 0.1098], ["O", "4c", 0.2448, 0.8146, 0.2034]], "relaxed_in": "r²SCAN+U+rVV10 (U = 2.3 eV on Co and 2.7 eV on Mo)", "starting_structure": "a measured one from the Crystallography Open Database"}, "ground_state": {"method": "r²SCAN+U+rVV10", "program": "our DFT code", "energy_above_hull_meV_per_atom": 12, "magnetic_order": "antiferromagnetic"}, "run_times": {"this_property": ["Our DFT code, r²SCAN+U+rVV10 single point with Bader charges (18 atoms, 150 k-points, spin-polarised): 42 s on 16 vCPUs (AMD EPYC)."]}}